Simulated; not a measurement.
{"material": "amorphous Ti₈₆Ta₁₄ oxide", "family": "amorphous high-κ oxides", "design": {"base": "Ti", "second": "Ta", "second_percent": 14, "third": null, "third_percent": 0, "fourth": null, "fourth_percent": 0, "nitrogen": 0}, "nominal_atomic_percent": {"O": 67.43, "Ta": 4.56, "Ti": 28.01}, "method": "One cell of this glass, which learned potentials quenched from the melt and DFT then relaxed. One cell's values scatter about the glass's. Springs kept the hot anions from pairing. So fast a quench leaves more disorder than a real glass has, and the composition may really crystallise or unmix. VASP then calculated the cells in r²SCAN+rVV10 at one k-point, without spin. A cell counts as relaxed if no force is over 0.15 eV/Å. A learned potential proposes how the ions follow a strain or a field, and directions in which it slides are pinned. That can leave one cell's modulus a fifth too high. The moduli are Voigt's averages, an upper bound. Neighbours are counted within 1.32 times the cation's usual distance to its three nearest anions, and their means are over the cations. The mean bond length averages each kind of bond's median. The formation energy is from the elements' crystals and molecules, whose runs had their own cutoff and k-meshes, with no correction. The electrons' responses are plain r²SCAN's. The spectrum is of independent electrons on a finer mesh, with the empty bands raised by HSE06's shift. Tauc's line is fitted where α is 30,000 to 200,000 per cm, and no gap is given where it ends well below the cells' lowest transitions. The index is at 633 nm, from ε∞ in a finite field, with that spectrum's dispersion.", "check_against_measurements": {"summary": "Against measurements on dense films and bulk glasses of oxides and oxynitrides, this method's mean error, and its root-mean-square error in a change, were: density 1% low and 5% (45 cases); Young's modulus 18% low and 21% (29 cases); index 1% high and 3% (34 cases); dielectric constant κ 3% low and 37% (76 cases); Tauc gap 13% low and 23% (31 cases, and 1 with no value). Over amorphous materials of all sorts, they were 1% high and 2% for 50 bond lengths, and 1% high and 13% for 53 coordination numbers. No formation energy or thermal conductivity was compared.", "properties": {"density": {"bar": "met", "least_change_taken_as_resolved": "12%"}, "Young's modulus": {"bar": "missed, with an error in a change of 21% (23% among films), against a bar of 11% and 64% for predicting no change", "least_change_taken_as_resolved": "26%"}, "refractive index": {"bar": "missed, with an error in a change of 4.1% among films, against a bar of 3.5% and 19% for predicting no change", "least_change_taken_as_resolved": "7%"}, "dielectric constant κ": {"bar": "missed, with an error in a change of 37% (45% among films), against a bar of 15% and 90% for predicting no change", "least_change_taken_as_resolved": "57%"}, "Tauc gap": {"bar": "missed, with an error in a change of 23%, against a bar of 9% and 39% for predicting no change", "least_change_taken_as_resolved": "26%"}, "mean bond length": {"bar": "missed, with an error in a change of 2.7% among films, against a bar of 2% and 22% for predicting no change", "least_change_taken_as_resolved": "4%"}, "mean coordination number": {"bar": "missed, with an error in a change of 13% (15% among films), against a bar of 10% and 69% for predicting no change", "least_change_taken_as_resolved": "17%"}}}, "atoms_in_the_cell": {"O": 66, "Ta": 4, "Ti": 28}, "density_g_per_cm3": 4.472, "youngs_modulus_gpa": 113.315, "mean_coordination": 5.531, "mean_bond_length_angstrom": 1.927, "formation_energy_ev_per_atom": -3.262, "bulk_modulus_gpa": 100.251, "shear_modulus_gpa": 43.197, "failures": [], "structure_from_the_learned_potential": {"cubic_cell_side_angstrom": 10.517, "positions_angstrom": {"O": [[2.044, 3.283, 10.167], [2.329, 9.976, 2.75], [5.3, 0.737, 2.844], [8.763, 1.275, 3.263], [1.775, 5.926, 10.265], [1.267, 2.233, 2.249], [0.46, 6.07, 8.279], [7.889, 7.15, 5.941], [9.81, 7.016, 0.026], [7.486, 8.9, 9.325], [9.365, 1.793, 6.051], [5.805, 5.476, 6.545], [1.866, 7.381, 3.281], [0.385, 9.581, 9.724], [4.865, 6.756, 9.104], [8.54, 6.324, 2.684], [2.322, 1.82, 5.836], [2.326, 8.002, 8.49], [0.905, 0.309, 7.214], [7.469, 10.13, 1.229], [3.701, 10.199, 7.587], [0.641, 3.292, 7.638], [8.349, 9.346, 3.742], [7.611, 3.419, 7.419], [6.53, 7.339, 3.966], [0.427, 5.585, 2.107], [6.356, 0.865, 8.081], [10.188, 7.785, 4.805], [7.594, 2.34, 0.535], [4.816, 9.284, 9.507], [5.457, 0.72, 0.127], [4.212, 0.286, 4.952], [3.028, 4.707, 7.84], [4.356, 8.151, 4.02], [9.987, 8.224, 7.812], [3.957, 6.361, 1.735], [3.971, 7.345, 6.43], [2.532, 0.723, 0.42], [1.534, 6.258, 5.866], [7.652, 6.342, 8.336], [2.161, 9.005, 5.317], [5.19, 2.827, 6.177], [4.064, 2.946, 3.902], [5.797, 4.354, 9.13], [7.659, 4.594, 4.821], [6.027, 8.423, 7.066], [6.406, 7.355, 0.727], [8.526, 10.0, 6.899], [0.133, 0.053, 4.648], [10.056, 0.929, 0.788], [10.471, 9.308, 2.167], [6.593, 2.77, 3.147], [2.467, 4.426, 2.208], [9.098, 1.306, 8.742], [9.568, 5.237, 6.371], [7.547, 5.107, 0.478], [9.261, 3.814, 2.321], [5.933, 5.243, 2.622], [4.985, 8.985, 1.786], [7.038, 1.113, 5.43], [4.512, 2.986, 1.306], [1.841, 8.218, 0.666], [10.005, 4.037, 10.206], [3.879, 5.613, 4.381], [0.576, 3.581, 4.654], [4.122, 2.341, 8.58]], "Ta": [[4.73, 3.881, 7.657], [9.314, 5.506, 0.925], [2.089, 6.483, 1.582], [1.421, 4.499, 8.843]], "Ti": [[4.223, 4.438, 2.975], [4.796, 0.653, 8.873], [5.713, 7.16, 5.718], [2.664, 2.456, 1.077], [10.075, 10.205, 8.108], [8.977, 10.459, 2.067], [8.73, 0.423, 4.835], [2.867, 7.024, 4.914], [7.538, 4.34, 3.111], [9.197, 2.274, 10.368], [2.662, 0.072, 6.198], [0.586, 3.772, 2.896], [5.347, 1.808, 4.589], [0.627, 2.392, 6.063], [10.465, 6.759, 6.479], [7.759, 1.622, 7.2], [0.874, 9.139, 3.926], [4.122, 8.099, 8.205], [1.252, 10.021, 0.881], [7.792, 8.331, 7.693], [7.781, 5.078, 6.633], [0.82, 7.644, 9.406], [5.477, 7.225, 2.381], [4.082, 9.824, 3.264], [8.432, 7.527, 4.083], [6.203, 9.204, 0.24], [6.471, 5.971, 9.684], [5.965, 1.858, 1.468]]}}, "structure_relaxed_by_dft": {"cubic_cell_side_angstrom": 10.503, "positions_angstrom": {"O": [[2.044, 3.27, 10.166], [2.327, 9.965, 2.739], [5.302, 0.74, 2.845], [8.723, 1.298, 3.252], [1.778, 5.912, 10.245], [1.286, 2.223, 2.25], [0.45, 6.058, 8.262], [7.88, 7.147, 5.939], [9.808, 7.029, 0.032], [7.473, 8.885, 9.315], [9.336, 1.78, 6.043], [5.796, 5.471, 6.555], [1.864, 7.369, 3.269], [0.384, 9.581, 9.71], [4.853, 6.745, 9.078], [8.533, 6.327, 2.672], [2.326, 1.824, 5.828], [2.323, 7.989, 8.471], [0.906, 0.308, 7.188], [7.474, 10.134, 1.22], [3.702, 10.185, 7.572], [0.623, 3.254, 7.64], [8.34, 9.339, 3.733], [7.604, 3.412, 7.429], [6.521, 7.312, 3.97], [0.432, 5.556, 2.096], [6.332, 0.861, 8.079], [10.169, 7.773, 4.798], [7.601, 2.345, 0.552], [4.795, 9.273, 9.507], [5.452, 0.724, 0.132], [4.201, 0.276, 4.943], [3.005, 4.7, 7.834], [4.349, 8.136, 3.996], [9.984, 8.218, 7.798], [3.97, 6.35, 1.694], [3.962, 7.346, 6.405], [2.564, 0.71, 0.397], [1.541, 6.233, 5.846], [7.643, 6.322, 8.324], [2.156, 8.987, 5.297], [5.172, 2.835, 6.163], [3.993, 2.912, 3.897], [5.78, 4.337, 9.14], [7.649, 4.609, 4.826], [6.011, 8.401, 7.07], [6.392, 7.35, 0.722], [8.502, 9.988, 6.901], [0.138, 0.075, 4.632], [10.051, 0.96, 0.778], [10.464, 9.311, 2.152], [6.53, 2.801, 3.176], [2.482, 4.435, 2.221], [9.086, 1.296, 8.724], [9.561, 5.224, 6.359], [7.541, 5.097, 0.471], [9.246, 3.819, 2.33], [5.939, 5.247, 2.604], [4.997, 8.987, 1.786], [7.019, 1.108, 5.427], [4.521, 2.984, 1.31], [1.847, 8.203, 0.658], [10.001, 4.048, 10.185], [3.922, 5.611, 4.372], [0.562, 3.561, 4.654], [4.091, 2.339, 8.577]], "Ta": [[4.71, 3.885, 7.66], [9.302, 5.511, 0.923], [2.094, 6.453, 1.577], [1.393, 4.481, 8.844]], "Ti": [[4.246, 4.403, 2.971], [4.769, 0.659, 8.872], [5.703, 7.128, 5.71], [2.685, 2.43, 1.07], [10.067, 10.183, 8.094], [8.982, 10.481, 2.046], [8.692, 0.439, 4.822], [2.866, 7.004, 4.894], [7.534, 4.338, 3.118], [9.191, 2.279, 10.329], [2.66, 0.073, 6.183], [0.592, 3.752, 2.901], [5.317, 1.822, 4.587], [0.624, 2.362, 6.062], [10.463, 6.742, 6.47], [7.738, 1.611, 7.204], [0.855, 9.129, 3.922], [4.118, 8.095, 8.182], [1.281, 9.986, 0.872], [7.776, 8.321, 7.677], [7.778, 5.065, 6.65], [0.815, 7.631, 9.389], [5.456, 7.216, 2.378], [4.078, 9.814, 3.262], [8.412, 7.523, 4.078], [6.193, 9.198, 0.239], [6.454, 5.958, 9.677], [5.975, 1.844, 1.475]]}}, "run_times": ["melt and quench on the learned potential PET-MAD-S 1.6 (with VASP's single points, to correct its pressure), 6 runs (98 to 102 atoms): 5,553 to 7,510 s each on 4 vCPUs (AMD EPYC).", "r²SCAN+rVV10 relaxation in VASP, 6 runs (98 to 102 atoms): 396 to 2,105 s each on 16 vCPUs (AMD EPYC, Intel Xeon).", "r²SCAN response to a field in VASP, 4 runs (98 to 102 atoms): 1,494 to 2,271 s each on 16 vCPUs (AMD EPYC).", "r²SCAN+rVV10 force constants in VASP, 4 runs (98 to 102 atoms): 1,057 to 3,202 s each on 16 vCPUs (AMD EPYC, Intel Xeon).", "r²SCAN+rVV10 elastic constants in VASP, 6 runs (98 to 102 atoms): 1,359 to 3,155 s each on 16 vCPUs (AMD EPYC, Intel Xeon).", "HSE06 levels in VASP, 4 runs (98 to 102 atoms): 183 to 403 s each on 16 vCPUs (AMD EPYC, Intel Xeon).", "r²SCAN optical spectrum in VASP, 4 runs (98 to 102 atoms): 613 to 1,043 s each on 16 vCPUs (AMD EPYC, Intel Xeon)."]}